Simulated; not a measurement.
{"formula": "BaZnMnF6", "space_group": "P312", "property": "surface energy and band edges", "of": {"face": "(1 1 -2 0)", "termination": "F, with F at 0.09 Å and F at 0.38 Å beneath it as cut"}, "method": {"name": "r²SCAN+U (U = 1.7 eV on Mn) on a slab, with HSE06 for the band edges that are marked so", "program": "dft", "known_error": "Magnets with a gap are untested, and on ten faces of other crystals ionisation energies were on average 0.8 eV too low in r²SCAN and 0.4 eV off in HSE06, and up to 1.7 and 1.1 too low. No slab in those tests had a U."}, "notes": ["The slab was started in the crystal's magnetic order, and no other was tried at the face.", "The moments are sizes, for each element's outermost atoms, however deep those lie. Each is within a sphere whose radius is about 0.4 of its atom's shortest bond, so a change in that bond at the face changes the value by that alone.", "The cut breaks 3.8 Ba–F (2.62 Å), 3.8 Mn–F (2.12 Å) and 3.8 Zn–F (2.04 Å) bonds per nm², for the two new faces together.", "With a U, the d or f electrons at a face may have several states, and no other was sought.", "The slab is bare and stoichiometric. A learned potential (PET-OMat) chose its cut and starting positions, from which r²SCAN+U relaxed it, with its middle held. A reconstruction may have been missed.", "The remaining notes are on the crystal's structure and ground state.", "In our tests on five chlorides and bromides, the gap in r²SCAN with a U was up to 1.5 eV too narrow. We have tested no fluoride, whose gap may be several eV too narrow.", "r²SCAN+U can choose the wrong magnetic order, or give one to a crystal that really has none."], "caution": "The crystal's structure or ground state is in some doubt; see the notes after the results.", "values": {"surface_energy_J_per_m2": 0.53, "ionisation_energy_eV": 5.86, "electron_affinity_eV": 2.29, "ionisation_energy_hse06_eV": 6.62, "electron_affinity_hse06_eV": 1.88, "gap_at_face_eV": 3.57, "tensile_surface_stress_averaged_over_directions_N_per_m": 0.4, "outer_atoms_move_out_from_slab_middle_A": {"F": -0.3}, "moment_within_spheres_of_topmost_atoms_μB": {"Mn": 4.06}, "their_moment_within_spheres_in_the_crystal_μB": {"Mn": 4.26}}, "structure": {"cell": {"a": 5.486, "c": 5.552}, "sites": [["Ba", "1a", 0, 0, 0], ["Zn", "1d", "1/3", "2/3", 0.5], ["Mn", "1f", "2/3", "1/3", 0.5], ["F", "6l", 0.0111, 0.3799, 0.293]], "relaxed_in": "r²SCAN+U (U = 1.7 eV on Mn)", "starting_structure": "a calculated one from the Alexandria database", "slab": {"atoms": 54, "thickness_A": 16.5, "surface_cell": {"a": 5.55, "b": 9.5, "gamma": 90.0}}}, "ground_state": {"method": "r²SCAN+U", "program": "dft", "energy_above_hull_meV_per_atom": 29, "magnetic_order": "ferromagnetic", "kind_of_order_is_decided_in_this_method": false}, "notes_on_the_results": {"notes": ["The remaining notes are on the crystal's structure and ground state.", "The magnetic order is undecided, since the lowest states are too close to rank with confidence.", "The gap depends on the order: in r²SCAN+U and on the same k-points, another state, with opposed spins and no net moment, has a gap that is 0.14 eV wider."]}, "run_times": {"this_property": ["The learned potential PET-OMat, first guess at the structure, which DFT may not use (9 atoms): 11 s on 4 vCPUs (Intel Xeon).", "The learned potential PET-OMat, screening and relaxations of candidate slabs, 3 runs (at most 96 atoms): from 74 s (1 face) to 5.1 min (12 faces) on 16 vCPUs, summing to 7.7 min.", "r²SCAN+U single point, 14 runs (spin-polarised, cell with vacuum): from 19 s (27 atoms, 12 k-points) to 2.4 min (45 atoms, 12 k-points) on 16 vCPUs (Intel Xeon), summing to 14 min.", "r²SCAN+U single point, 5 runs (spin-polarised): from 19 s (9 atoms, 108 k-points) to 59 s (18 atoms, 48 k-points) on 4 vCPUs (Intel Xeon), summing to 3.3 min.", "r²SCAN+U relaxation in a fixed cell, 8 runs (spin-polarised, cell with vacuum): from 34 s (45 atoms, 9 k-points, 5 steps) to 2.1 min (90 atoms, 6 k-points, 8 steps) on 16 vCPUs (Intel Xeon), summing to 8.9 min.", "r²SCAN+U single point with band energies, 4 runs (spin-polarised, cell with vacuum): from 96 s (54 atoms, 12 k-points, bands at 18 k-points) to 3.4 min (90 atoms, 8 k-points, bands at 22 k-points) on 16 vCPUs (Intel Xeon), summing to 10 min.", "r²SCAN+U single point with band energies (9 atoms, 4×4×4 k-mesh, bands at 1 k-point, spin-polarised): 14 s on 4 vCPUs (Intel Xeon).", "HSE06 single point with band energies (9 atoms, 4×4×4 k-mesh, bands at 2 k-points, spin-polarised): 57 s on 16 vCPUs (AMD EPYC).", "HSE06 single point, 4 runs (spin-polarised, cell with vacuum): from 83 s (27 atoms, 6 k-points) to 5.1 min (54 atoms, 6 k-points) on 16 vCPUs (Intel Xeon), summing to 12 min.", "Together these used 14 vCPU-hours.", "These runs were for 4 cuts of its faces together."]}}